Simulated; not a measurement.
{"formula": "SrCaNiWO6", "space_group": "Pc", "property": "band gap", "method": {"name": "HSE06, without phonons or spin–orbit coupling, but for the values that name the coupling", "program": "dft", "known_error": "In our tests on 44 magnetic insulators of 3d metals, HSE06 missed the measured gap, mostly an edge of absorption, by 0.7 eV on average, and was usually too wide."}, "notes": ["Whether the gap is direct is judged in the zone of the magnetic cell, which is twice as large as the crystal's primitive cell and folds its bands.", "Excitations within a partly filled d shell can absorb light far below this gap.", "That is with the moments along c, and is only an estimate, since a magnet's band edges may be other states in the two methods.", "The remaining notes are on the crystal's structure and ground state.", "r²SCAN+U can choose the wrong magnetic order, or give one to a crystal that really has none."], "caution": "The crystal's structure or ground state is in some doubt; see the notes after the results.", "values": {"band_gap_eV": 4.43, "gap_type": "indirect, but nearly direct", "least_direct_gap_eV": 4.44, "band_gap_with_spin_orbit_eV": 4.3, "sizes_of_the_largest_moments_within_atomic_spheres_μB": {"Ni": 1.72}}, "structure": {"cell": {"a": 5.502, "b": 5.567, "c": 9.533, "beta": 125.19}, "sites": [["Sr", "2a", 0, 0.2231, 0], ["Ca", "2a", 0.4825, 0.2964, 0.497], ["Ni", "2a", 0.2444, 0.2474, 0.7492], ["W", "2a", 0.7458, 0.2488, 0.2504], ["O", "2a", 0.0674, 0.0519, 0.2906], ["O", "2a", 0.4443, 0.462, 0.2193], ["O", "2a", 0.5091, 0.0318, 0.7074], ["O", "2a", 0.5632, 0.2711, 0.009], ["O", "2a", 0.9023, 0.2364, 0.49], ["O", "2a", 0.9916, 0.4806, 0.7847]], "relaxed_in": "r²SCAN+U (U = 2.4 eV on Ni and 3 eV on W)", "starting_structure": "a calculated one from the Alexandria database"}, "ground_state": {"method": "r²SCAN+U", "program": "dft", "energy_above_hull_meV_per_atom": 12, "band_gap_eV": 3.55, "band_gap_with_spin_orbit_eV": 3.42, "magnetic_order": "antiferromagnetic"}, "notes_on_the_results": {"notes": ["The gap with spin–orbit coupling is HSE06's, less the 0.13 eV that the coupling takes from the gap in r²SCAN+U on this structure.", "The remaining notes are on the crystal's structure and ground state.", "The ground state's band edges weren't searched for again with spin–orbit coupling, so its gap with that may be too wide."]}, "run_times": {"this_property": ["HSE06 single point with band energies (40 atoms, 12 k-points, bands at 7 k-points, spin-polarised): 2.1 min on 16 vCPUs (AMD EPYC)."]}}